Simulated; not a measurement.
{"formula": "Pd2SnS3", "space_group": "P-3m1", "property": "orbital make-up of the electronic states", "method": {"name": "r²SCAN, with Löwdin's projections of the states", "program": "our DFT code", "known_error": "In our tests on 61 crystals, our DFT code and VASP agreed within 0.05 eV on a centre and 1 point on a share nine times in ten, but another choice of orbitals often changes a share by 10 to 60% of itself, and typically moves a centre by 0.1 eV, or by 0.3 for an early metal's d and 0.7 for a metal's p."}, "notes": ["Our DFT code projects the states on free atoms' orbitals, made orthogonal by Löwdin's method, and our own script averages over energy, so counts and shares are approximate.", "A shell's centre is the mean energy of the middle 80% of its filled states, over all its element's atoms, and its marks are the means around their 10% and 90% points. Its count includes its share of the bonds, so a formally empty shell has one too.", "Energies are from the Fermi level, and states are counted down to −12 eV, or −17 for Sn 5s, Sn 5p and S 3p. A shell may have gaps between its marks, so its centre is a mean and needn't be a level. Weight in a distant band can pull a mark far out, and the centre too.", "Densities of states are of both spins, and are converged to about 5%, except beside narrow peaks and in dips. Those at the Fermi level are averaged over about 0.1 eV, so beside a steep edge they take in its tail.", "The rest of the states lies in shells that aren't named, such as most elements' outer s, or in no orbital, as between the atoms. Most metals' empty p shells aren't projected on, so their neighbours' counts and shares take in part of that weight.", "These states are calculated without spin–orbit coupling, which would split Sn 5p.", "The remaining notes are on the crystal's structure and ground state.", "r²SCAN can give a metal moments that are too large, or that the real one lacks, and can choose the wrong order."], "values": {"filled_shells": {"Pd 4d": {"electrons_per_atom": 8.9, "centre_eV": -3.71, "lower_mark_eV": -5.8, "upper_mark_eV": -1.8}, "Sn 5s": {"electrons_per_atom": 1.7, "centre_eV": -6.68, "lower_mark_eV": -9.7, "upper_mark_eV": -1.3}, "Sn 5p": {"electrons_per_atom": 1.9, "centre_eV": null, "lower_mark_eV": null, "upper_mark_eV": -0.7}, "S 3p": {"electrons_per_atom": 4.5, "centre_eV": -4.01, "lower_mark_eV": -6.5, "upper_mark_eV": -1.5}}, "states_at_the_fermi_level_per_eV_per_atom": 0.45, "mean_states_per_eV_per_atom_in_ranges_from_the_fermi_level": {"−1.5 to 0 eV": 0.31, "−0.3 to 0 eV": 0.39, "0 to 0.3 eV": 0.53, "0 to 1.5 eV": 0.43}, "shares_at_the_fermi_level_percent": {"Pd 4d": 34, "S 3p": 34, "Sn 5p": 17, "Sn 5s": 6, "the rest": 10}, "states_at_the_fermi_level_per_eV_per_atom_of_its_element": {"Pd 4d": 0.46, "Sn 5s": 0.16, "Sn 5p": 0.44, "S 3p": 0.3}}, "structure": {"cell": {"a": 7.326, "c": 5.004}, "sites": [["Pd", "1a", 0, 0, 0], ["Pd", "3e", 0.5, 0, 0], ["Sn", "2d", "1/3", "2/3", 0.3989], ["S", "6i", 0.1765, 0.8235, 0.7608]], "relaxed_in": "r²SCAN", "starting_structure": "a calculated one from the Alexandria database"}, "ground_state": {"method": "r²SCAN", "program": "our DFT code", "energy_above_hull_meV_per_atom": 115, "magnetic_order": "ferromagnetic"}, "notes_on_the_results": {"notes": ["Part of Sn 5p lies far down, among the s bands, which pull its lower mark down to −12.0 eV, and can pull its centre too, which comes out at −4.58 eV, so neither is given as a value.", "Within 1.5 eV of the Fermi level the density of states, per eV and atom and averaged over about 0.1 eV, is highest (0.58) at +0.20 eV. It stays above half of that from −0.47 to +1.33 eV. Within 1.5 eV of the Fermi level it is lowest (0.18) at the upper end of that range."]}, "run_times": {"this_property": ["Our DFT code, r²SCAN single point with density of states, 2 runs (12 atoms, 1,573-point k-mesh for the density of states, spin-polarised): 60 s (252 k-points) and 63 s (891 k-points) on 16 vCPUs."]}}